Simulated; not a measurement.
{"formula": "PbZrO3", "space_group": "Pm-3m", "property": "surface energy and band edges", "of": {"face": "(2 1 0)", "terminations": ["ZrO2, with PbO at 0.93 Å beneath it as cut", "PbO, with ZrO2 at 0.93 Å beneath it as cut"]}, "method": {"name": "r²SCAN on a slab", "program": "dft"}, "notes": ["The cut breaks 25.8 Pb–O (2.94 Å) and 7.8 Zr–O (2.08 Å) bonds per nm², for the two new faces together.", "The slab's two sides differ, so its energy and stress are their means, and any pair of numbers is in the order of the terminations.", "The slab is bare and stoichiometric. A learned potential (PET-OMat) chose its cut and starting positions, from which r²SCAN relaxed it, with its middle held.", "The values leave out spin–orbit coupling.", "The remaining notes are on the crystal's structure and ground state.", "The gap in r²SCAN is typically 20 to 30% too narrow, by our tests.", "With spin–orbit coupling a gap in r²SCAN is usually too narrow, so it needn't be nearer the real one than the gap without."], "caution": "Some of these results are doubtful; see the notes after them.", "structure": {"cell": {"a": 4.16}, "sites": [["Pb", "1a", 0, 0, 0], ["Zr", "1b", 0.5, 0.5, 0.5], ["O", "3c", 0, 0.5, 0.5]], "relaxed_in": "r²SCAN", "starting_structure": "a calculated one from the Materials Project", "slab": {"atoms": 45, "thickness_A": 16.7, "surface_cell": {"a": 4.16, "b": 9.3, "gamma": 90.0}}}, "values": {"mean_surface_energy_J_per_m2": null, "ionisation_energy_eV": null, "electron_affinity_eV": null}, "ground_state": {"method": "r²SCAN", "program": "dft", "energy_above_hull_meV_per_atom": 92, "magnetic_order": "none"}, "notes_on_the_results": {"notes": ["More than 3.5 Å below the face, neighbouring atoms move 0.6 Å against each other as the slab relaxes, so it may no longer be a piece of this crystal. So its figures are unreliable, and none is given as a value.", "The remaining notes are on the crystal's structure and ground state.", "Another structure of this formula, a measured one (COD 2003071) in space group Pbam, lies 58 meV per atom below the crystal."], "on_the_method": {"known_error": "None applies, since it gives no value."}}, "run_times": {"this_property": ["The learned potential PET-OMat, first guess at the structure, which DFT may not use (5 atoms): 9 s on 4 vCPUs (Intel Xeon).", "The learned potential PET-OMat, screening and relaxations of candidate slabs, 3 runs (at most 128 atoms): from 1.8 min (1 face) to 4.0 min (7 faces) on 16 vCPUs, summing to 7.7 min.", "r²SCAN relaxation in a fixed cell, 7 runs (cell with vacuum): from 13 s (25 atoms, 12 k-points, 4 steps) to 68 s (90 atoms, 4 k-points, 10 steps) on 16 vCPUs (AMD EPYC), summing to 4.1 min.", "r²SCAN single point, 8 runs: from 6 s (5 atoms, 195 k-points) to 56 s (35 atoms, 20 k-points, cell with vacuum) on 4 vCPUs (AMD EPYC), summing to 3.8 min.", "r²SCAN single point, 4 runs (cell with vacuum): from 24 s (45 atoms, 15 k-points) to 42 s (90 atoms, 9 k-points) on 16 vCPUs (AMD EPYC), summing to 1.9 min.", "r²SCAN single point with band energies, 3 runs (cell with vacuum): from 44 s (45 atoms, 15 k-points, bands at 21 k-points) to 87 s (90 atoms, 9 k-points, bands at 14 k-points) on 16 vCPUs (AMD EPYC), summing to 3.0 min.", "r²SCAN single point with band energies, 2 runs (5 atoms, bands at 1 k-point): 4 s (128 k-points) and 5 s (5×5×5 k-mesh) on 4 vCPUs (AMD EPYC).", "HSE06 single point with band energies (5 atoms, 128 k-points, bands at 1 k-point): 9 s on 16 vCPUs (AMD EPYC).", "Together these used 4.8 vCPU-hours.", "These runs were for 4 cuts of its faces together."]}}